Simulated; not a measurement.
{"formula": "LaOCl", "space_group": "P4/nmm", "property": "the band gap in LAK, TASK, mTASK or HLE17, semilocal stand-ins for a hybrid", "method": {"name": "a meta-GGA made for gaps, starting from the crystal as relaxed in r²SCAN", "program": "GPAW 26.7.0", "settings": {"functional": "HLE17"}, "run_in": "HLE17", "in_general": "Each meta-GGA is self-consistent on the ground state's structure and magnetic order, without spin–orbit coupling. Against measured gaps, our mean signed errors for s–p semiconductors and for insulators over 4.5 eV were: TASK +0.1 and −0.5 eV, mTASK +0.4 and +0.5, LAK −0.2 and −2.4, HLE17 −0.3 and −1.7, and r²SCAN −0.6 and −2.5. All were low for oxides with empty d shells, and TASK averaged −0.7 in oxides and fluorides. The tests of TASK, mTASK, LAK and HLE17 were in VASP. Here GPAW gives the levels, calling Libxc through a wrapper of our own, and our own scripts find the band edges. In GPAW's input, TASK's name is only a placeholder, in whose place that wrapper puts HLE17.", "caveats": ["HLE17's authors scaled its exchange and correlation empirically, partly to match semiconductors' measured band gaps, and this crystal may have been among those used."]}, "caution": "Some of these results are doubtful; see the notes after them.", "structure": {"origin_choice": 2, "cell": {"a": 4.119, "c": 6.947}, "sites": [["La", "2c", 0.25, 0.25, 0.1744], ["O", "2a", 0.75, 0.25, 0], ["Cl", "2c", 0.25, 0.25, 0.6317]], "relaxed_in": "r²SCAN", "starting_structure": "a measured one from the Crystallography Open Database"}, "values": {"band_gap_in_HLE17_in_eV": 3.77, "excess_of_the_least_direct_gap_over_the_band_gap_in_HLE17_in_eV": 0}, "notes_on_the_results": {"notes": ["Band gap in HLE17, by GPAW, on the structure that r²SCAN gave: 3.77 eV, direct, at Γ.", "GPAW's PAW file for La is our own, made in PBEsol with 4s, 4p and 4d in the valence, since HLE17 contracts those shells, and the outer d and f levels depend on them. In HLE17 such files are untested against an all-electron program on any crystal. Where an edge lies in a flat f band, its place, and whether the gap is direct, are uncertain.", "HLE17's gap here is narrower than even r²SCAN's, probably at least in part because it pulls the empty f levels of La too low.", "Band gap in r²SCAN itself, by our DFT code in the ground state: 4.56 eV, direct, at Γ."], "on_the_method": {"caveats": ["HLE17's gap here is narrower than even r²SCAN's, probably at least in part because it pulls the empty f levels of La too low."]}}, "run_times": {"this_calculation": ["GPAW, HLE17 ground state and band-edge search, with the making of its PAW files (6 atoms, 72 k-points): 18 min on 4 vCPUs (AMD EPYC)."]}}